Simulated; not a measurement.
{"formula": "Ti2Ru4Ga3", "space_group": "P-3m1", "property": "Bader charges", "method": {"name": "r²SCAN, with Bader's analysis of the density", "program": "our DFT code", "known_error": "In our tests on over 100 crystals, our DFT code's and VASP's mean charges of an element differed by 0.01 e in the median, and by about 0.3 e at most, in perchlorates, where our DFT code's match a calculation with all the electrons."}, "notes": ["Sites are numbered by element in the order of the structure's list, and are given only where an element's atoms differ by 0.05 e or more.", "A Bader charge is not an oxidation state: in a salt it's usually smaller, and in an alloy it also counts how the atoms share the space.", "Our own script averages the atoms' charges, and gives any maximum of the density on a bond between two like atoms of a non-metal or metalloid to those atoms.", "Electrons between the atoms, as in an electride, count as an atom's unless the density has a maximum there."], "values": {"mean_charges_e": {"Ti": 1.43, "Ru": -0.88, "Ga": 0.22}, "charges_of_unlike_sites_e": {"Ga1": 0.32, "Ga2": 0.17}, "mean_basin_volumes_Å3": {"Ti": 9.1, "Ru": 17.6, "Ga": 12.6}}, "structure": {"cell": {"a": 4.276, "c": 7.985}, "sites": [["Ti", "2d", "1/3", "2/3", 0.2136], ["Ru", "2c", 0, 0, 0.3361], ["Ru", "2d", "1/3", "2/3", 0.8919], ["Ga", "1a", 0, 0, 0], ["Ga", "2d", "1/3", "2/3", 0.5666]], "relaxed_in": "r²SCAN", "starting_structure": "a calculated one from the Alexandria database"}, "ground_state": {"method": "r²SCAN", "program": "our DFT code", "energy_above_hull_meV_per_atom": 53, "magnetic_order": "none"}, "run_times": {"this_property": ["Our DFT code, r²SCAN single point with Bader charges (9 atoms, 972 k-points): 31 s on 4 vCPUs (AMD EPYC)."]}}